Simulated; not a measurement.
{"formula": "ZnBe2Se3", "space_group": "Cc", "property": "point defect", "of": {"defect": "Zn on Se's site", "site": ["Se", "4a", 0.1047, 0.4183, 0.3682]}, "method": {"name": "r²SCAN supercell at one k-point, searched from several starting structures in PBEsol, corrected for its size, and set against HSE06's band edges", "program": "VASP 6.6.1, with our DFT code for the band edges and the permittivity, and pydefect 0.10.1 for the correction", "known_error": "This sort of defect wasn't checked systematically, but donors' levels deeper than 0.1 eV were 0.4 eV from measured ones on average, and anion vacancies' 0.6 eV; formation energies were 0.5 eV off for Schottky and Frenkel pairs, nearly all in halides, and a like calculation of neutral oxygen vacancies was 0.8 eV off."}, "notes": ["The remaining notes are on the crystal's structure and ground state.", "The gap in r²SCAN is typically 20 to 30% too narrow, by our tests."], "caution": "Some of these results are doubtful; see the notes after them.", "structure": {"cell": {"a": 6.517, "b": 11.322, "c": 6.505, "beta": 109.1}, "sites": [["Zn", "4a", 0, 0.0863, 0], ["Be", "4a", -0.0002, 0.4167, 0.0014], ["Be", "4a", 0.002, 0.2543, 0.502], ["Se", "4a", 0.1047, 0.4183, 0.3682], ["Se", "4a", 0.1349, 0.2621, 0.8701], ["Se", "4a", 0.1394, 0.0951, 0.3934]], "relaxed_in": "r²SCAN", "starting_structure": "a calculated one from the Alexandria database"}, "values": {"host_band_gap_eV": 3.53, "stable_charges": [2, 1, 0, -1, -2], "further_charges_may_be_stable": true, "transition_levels": [{"charges": "+2/+1", "above_valence_band_eV": 1.32, "below_conduction_band_eV": 2.21}, {"charges": "+1/0", "above_valence_band_eV": 1.9, "below_conduction_band_eV": 1.64}, {"charges": "0/-1", "above_valence_band_eV": 2.44, "below_conduction_band_eV": 1.1}, {"charges": "-1/-2", "above_valence_band_eV": 3.4, "below_conduction_band_eV": 0.14}], "formation_energy_with_fermi_level_at_valence_band_top_eV": {"+2": 0.45, "+1": 1.77, "0": 3.67, "-1": 6.11, "-2": 9.5, "-3": 13.65}, "formation_energy_with_fermi_level_in_mid_gap_eV": 3.54, "growth_for_these_energies": {"favours_the_defect": "most", "chemical_potentials_from_elements_at_0_K_eV": {"Zn": 0.0, "Se": -1.7}, "in_equilibrium_with": ["the phases into which the crystal would decompose, in its place", "elemental Zn", "solid ZnSe from the Materials Project"]}, "opposite_growth": {"chemical_potentials_from_elements_at_0_K_eV": {"Zn": -1.7, "Se": 0.0}, "in_equilibrium_with": ["the phases into which the crystal would decompose, in its place", "elemental Se", "solid ZnSe from the Materials Project"], "adds_to_formation_energy_eV": 3.4}, "unpaired_electrons": {"+2": 0, "+1": 1, "0": 0, "-1": 1, "-2": 0}, "capture_of_a_carrier": {"charge_before": 0, "captures": "hole", "zero_phonon_line_eV": 1.9, "relaxation_energy_eV": 0.86, "mean_phonon_energy_meV": 31, "huang_rhys_factor": null, "classical_barrier_to_nonradiative_capture_eV": 0.31, "emission_peak_if_radiative_eV": 1.04, "emission_width_at_300_K_eV": 0.52}}, "ground_state": {"method": "r²SCAN", "program": "our DFT code", "energy_above_hull_meV_per_atom": 14, "magnetic_order": "none"}, "notes_on_the_results": {"notes": ["Charges from +2 to −4 were calculated, in a supercell of 48 atoms whose images lie 9.9 Å apart. There, at one mean-value k-point, away from Γ, VASP relaxed 24 defect structures with PBEsol, and then, with r²SCAN, the best at each charge that the defect held. A relaxation stops, often at its first step in the second functional, once it is predicted to gain under 4 meV more in the first or 8 meV in the second, and that gain is counted. One that runs out of steps may have up to 50 meV left. The size correction (after Kumagai and Oba) uses a static permittivity of 8.2 to 8.3 by axis. Of three sites it is on the one that is lowest at a charge of −4, by 0.73 and 1.14 eV in PBEsol. Its other charges were started only there, and on another site its levels may differ.", "Aligned by the mean electrostatic potential, HSE06's valence-band top lies 0.33 eV below r²SCAN's, and its conduction-band bottom 0.08 eV above r²SCAN's, whose gap is 3.12 eV with the supercell's settings. Unless it is said below, a deep level stays put while those edges move, so its depth changes by that edge's shift.", "At a charge of −2, it has 3 Be at 2.15 to 2.38 Å and 1 Zn at 2.36 Å, where Se had 3 Be at 2.25 Å and 1 Zn at 2.43 Å, and lies 0.4 Å off the site, and one Zn atom has moved 1.1 Å off its site. At a charge of −1, with one unpaired electron and 75% of the atoms' spin on two Be and one Zn, it has 3 Be at 2.21 to 2.45 Å and 1 Zn at 2.40 Å, where Se had 3 Be at 2.25 Å and 1 Zn at 2.43 Å, and lies 0.4 Å off the site, and one Zn atom has moved 1.1 Å off its site. At a charge of 0, it has 3 Be at 2.21 to 2.59 Å and 1 Zn at 2.41 Å, where Se had 3 Be at 2.25 Å and 1 Zn at 2.43 Å, and lies 0.3 Å off the site, and one Zn atom has moved 1.0 Å off its site. At a charge of +1, with one unpaired electron and 76% of the atoms' spin on one Zn and two Be, it has 3 Be at 2.33 to 2.73 Å and 1 Zn at 2.73 Å, where Se had 3 Be at 2.25 Å and 1 Zn at 2.43 Å, and lies 0.3 Å off the site. At a charge of +2, it has 3 Be at 2.60 to 2.79 Å and 1 Zn at 2.70 Å, where Se had 3 Be at 2.25 Å and 1 Zn at 2.43 Å.", "These energies put the crystal 14 meV per atom above its competing phases of other formulas, which is within the functional's error, so it is taken as level with them, which narrows the chemical potentials' range or fixes them.", "At a charge of 0 the defect can capture a hole from the valence-band top, which frees 1.90 eV. The atoms then move, by 9.9 amu^½ Å in mass-weighted distance, and give 0.86 eV to phonons, so the emission peaks at 1.04 eV. Of that relaxation, 0.11 eV is the correction for the cell's size, mostly for the ions' polarisation beyond it. The motion and its forces are only those within the cell. By the forces that set off that motion, the phonons' mean energy is 31 meV, and so the Huang–Rhys factor is 28. That makes the band 0.38 eV wide at half its height in the cold, and 0.52 eV at 300 K. The two states' parabolas cross 0.31 eV up, which is the classical barrier to capture without light. Any error in HSE06's gap passes into these energies. Stiff modes rule the phonons' mean energy, and far softer ones the atoms' motion, so that Huang–Rhys factor can't be trusted. In our tests in GaN, this method's emission peaks were 0.15 to 0.9 eV too low.", "That near the conduction-band bottom, and at so high a charge, (−1/−2) may not lie in the gap at all, given the error of the correction for the cell's size.", "A separate search, for the crystal's doping limits, found this defect lower, with a formation energy at the valence-band top of 1.52 eV at a charge of +1, 5.71 eV at −1 and 9.17 eV at −2, though perhaps on another site. So a stable charge or a level may be missing or wrong here.", "With the Fermi level at the valence-band top, the formation energy is 17.67 eV at a charge of −4. By these runs that charge is never stable, and in a larger cell the defect may not keep it.", "The size correction reaches 2.2 eV, so the energy at a charge of −3 is less sure. Only the nearest neighbours are listed, so longer bonds may be left out. HSE06 often makes so wide a gap too narrow, by a few tenths of an eV or, in the widest, by over 2 eV, so levels may lie further from one edge or both than is given, and one just inside the true gap may be missed. The edges' error also passes into the formation energies of charged states, and of those with a shallow or localised carrier."]}, "run_times": {"this_property": ["Our DFT code, r²SCAN single point (12 atoms, 36 k-points): 9 s on 4 vCPUs (Intel Xeon 6975P-C).", "Our DFT code, HSE06 single point with band energies (12 atoms, 3×3×3 k-mesh, bands at 3 k-points): 64 s on 16 vCPUs (Intel Xeon Platinum 8488C).", "Our DFT code, r²SCAN single point with band energies (12 atoms, 100 k-points, bands at 4 k-points): 15 s on 4 vCPUs (AMD EPYC 9R14).", "Our DFT code, r²SCAN DFPT Γ-point phonons, permittivity and Born charges with their ground state (12 atoms, 36 k-points, further k-points of its own for the field's response): 31 s on 16 vCPUs (AMD EPYC).", "pydefect, finite-size charge corrections, 29 runs: 1 to 3 s each on 4 vCPUs, summing to 64 s.", "Its runs, timed or not, include those on the perfect crystal, and any on an element, but not those behind its hull of competing phases."]}}